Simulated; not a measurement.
{"series": "dissociative adsorption, as the site changes (reaction: SnCl₄(g) → SnCl₃* + Cl*; crystal: Si; face: (001)-2×1 with rebonded SB steps; cover of the other sites: H)", "what_changes": "the site", "about": "These values are gathered from the members' own records, and the series may have further members that aren't given here. A pair of members is compared in the methods that have both. The methods disagree on it if two put it in opposite orders, each by more than any stated margin, and it's otherwise too close to tell if one is within that margin. Signs are counted likewise. A percentage is null where the mean size is within the margin. Agreement between methods doesn't show that they're right.", "quantities": [{"quantity": "the largest rise on the whole way from the reactants to the products, any desorption included, in eV", "methods_and_checks": [{"for": ["at the two atoms of the upper terrace's last dimer (bare Si and bare Si)"], "about": "Plane-wave PAW DFT on slabs in the DFT code, with no zero-point terms. A learned potential proposed the structures, r²SCAN+rVV10 converged them, and any other method is a single point on those. This sort of step missed our check against measurements. Against 3 measured activation energies of hydrides' and HCl's sticking on Si(001) and Ge(001), with zero-point terms added and the lowest of our mechanisms for each, r²SCAN+rVV10 was off by 0.33 eV on average (98% of their mean size), and too low in each. On the same structures the error was 0.26 eV (77%) in HSE06-D3(BJ), 0.21 eV (62%) in rev-vdW-DF2, 0.19 eV (57%) in RPBE. An apparent activation energy of sticking is only a rough measure of the saddle's energy from the gas. RPBE has no dispersion term, so can put a state that dispersion binds, as it does a large adsorbed molecule, far too high. The methods' agreement is therefore also counted without it. A value “on a cluster” is a hybrid's on the slab, corrected to the named method on a cluster that is cut from it, and so isn't independent of that hybrid's."}, {"for": ["at two neighbouring rebonded atoms at a step's foot (bare Si and bare Si)"], "about": "Plane-wave PAW DFT on slabs in the DFT code, with no zero-point terms. A learned potential proposed the structures, r²SCAN+rVV10 converged them, and any other method is a single point on those. This sort of step missed our check against measurements. Against 3 measured activation energies of hydrides' and HCl's sticking on Si(001) and Ge(001), with zero-point terms added and the lowest of our mechanisms for each, r²SCAN+rVV10 was off by 0.33 eV on average (98% of their mean size), and too low in each. On the same structures the error was 0.26 eV (77%) in HSE06-D3(BJ), 0.21 eV (62%) in rev-vdW-DF2, 0.19 eV (57%) in RPBE. An apparent activation energy of sticking is only a rough measure of the saddle's energy from the gas. RPBE has no dispersion term, so can put a state that dispersion binds, as it does a large adsorbed molecule, far too high. The methods' agreement is therefore also counted without it."}], "members": [{"member": "at the two atoms of the upper terrace's last dimer (bare Si and bare Si)", "note": "No saddle was found. Its own record lists a doubt. In one of its states a bare dimer is flat, and the methods disagree on what that costs.", "r²SCAN+rVV10": 0.0}, {"member": "at two neighbouring rebonded atoms at a step's foot (bare Si and bare Si)", "note": "No saddle was found.", "r²SCAN+rVV10": 0.0}]}, {"quantity": "the reaction energy, in eV", "methods_and_checks": [{"for": ["at the two atoms of the upper terrace's last dimer (bare Si and bare Si)"], "about": "Plane-wave PAW DFT on slabs in the DFT code, with no zero-point terms. A learned potential proposed the structures, r²SCAN+rVV10 converged them, and any other method is a single point on those. This sort of step missed our check against measurements. Against 3 measured activation energies of hydrides' and HCl's sticking on Si(001) and Ge(001), with zero-point terms added and the lowest of our mechanisms for each, r²SCAN+rVV10 was off by 0.33 eV on average (98% of their mean size), and too low in each. On the same structures the error was 0.26 eV (77%) in HSE06-D3(BJ), 0.21 eV (62%) in rev-vdW-DF2, 0.19 eV (57%) in RPBE. An apparent activation energy of sticking is only a rough measure of the saddle's energy from the gas. RPBE has no dispersion term, so can put a state that dispersion binds, as it does a large adsorbed molecule, far too high. The methods' agreement is therefore also counted without it. A value “on a cluster” is a hybrid's on the slab, corrected to the named method on a cluster that is cut from it, and so isn't independent of that hybrid's."}, {"for": ["at two neighbouring rebonded atoms at a step's foot (bare Si and bare Si)"], "about": "Plane-wave PAW DFT on slabs in the DFT code, with no zero-point terms. A learned potential proposed the structures, r²SCAN+rVV10 converged them, and any other method is a single point on those. This sort of step missed our check against measurements. Against 3 measured activation energies of hydrides' and HCl's sticking on Si(001) and Ge(001), with zero-point terms added and the lowest of our mechanisms for each, r²SCAN+rVV10 was off by 0.33 eV on average (98% of their mean size), and too low in each. On the same structures the error was 0.26 eV (77%) in HSE06-D3(BJ), 0.21 eV (62%) in rev-vdW-DF2, 0.19 eV (57%) in RPBE. An apparent activation energy of sticking is only a rough measure of the saddle's energy from the gas. RPBE has no dispersion term, so can put a state that dispersion binds, as it does a large adsorbed molecule, far too high. The methods' agreement is therefore also counted without it."}], "members": [{"member": "at the two atoms of the upper terrace's last dimer (bare Si and bare Si)", "note": "Its own record lists a doubt. In one of its states a bare dimer is flat, and the methods disagree on what that costs.", "r²SCAN+rVV10": -3.25, "HSE06-D3(BJ)": -3.49, "rev-vdW-DF2": -3.13, "RPBE": -2.3}, {"member": "at two neighbouring rebonded atoms at a step's foot (bare Si and bare Si)", "r²SCAN+rVV10": -3.46, "HSE06-D3(BJ)": -3.74, "rev-vdW-DF2": -3.5, "RPBE": -2.56, "ωB97M-V": -3.88}], "agreement": {"margin": 0.03, "all methods but RPBE": {"on_each_member's_sign": {"agree": 2, "disagree": 0}, "on_each_pair's_order": {"agree": 1, "disagree": 0}}, "all methods": {"on_each_member's_sign": {"agree": 2, "disagree": 0}, "on_each_pair's_order": {"agree": 1, "disagree": 0}}, "HSE06-D3(BJ) against r²SCAN+rVV10": {"on_each_member's_sign": {"agree": 2, "disagree": 0}, "on_each_pair's_order": {"agree": 1, "disagree": 0}, "mean_difference": -0.26, "mean_absolute_difference_as_percent_of_the_mean_size": 7.7, "mean_absolute_difference_in_changes_between_members_as_percent_of_their_mean_size": 19.0}, "rev-vdW-DF2 against r²SCAN+rVV10": {"on_each_member's_sign": {"agree": 2, "disagree": 0}, "on_each_pair's_order": {"agree": 1, "disagree": 0}, "mean_difference": 0.04, "mean_absolute_difference_as_percent_of_the_mean_size": 2.4, "mean_absolute_difference_in_changes_between_members_as_percent_of_their_mean_size": 76.2}, "RPBE against r²SCAN+rVV10": {"on_each_member's_sign": {"agree": 2, "disagree": 0}, "on_each_pair's_order": {"agree": 1, "disagree": 0}, "mean_difference": 0.925, "mean_absolute_difference_as_percent_of_the_mean_size": 27.6, "mean_absolute_difference_in_changes_between_members_as_percent_of_their_mean_size": 23.8}}}]}